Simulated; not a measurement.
{"formula": "Cu5O2(SeO3)2Cl2", "space_group": "P2_1/c", "property": "altermagnetism and spin splitting", "method": {"name": "r²SCAN+U (U = 3 eV on Cu)", "program": "dft", "known_error": "Its classing of a given order agreed with a second analysis for all 137 antiferromagnets in our tests, so it is as sure as the calculated order and structure."}, "notes": ["The remaining notes are on the crystal's structure and ground state.", "In our tests on ten oxides and oxychlorides of divalent Cu, the gap in r²SCAN with a U missed measured ones by 0.4 eV on average, and was from 1.0 too narrow to 0.4 too wide.", "r²SCAN+U can choose the wrong magnetic order, or give one to a crystal that really has none."], "structure": {"cell": {"a": 6.065, "b": 13.751, "c": 5.605, "beta": 95.6}, "sites": [["Cu", "2a", 0, 0, 0], ["Cu", "4e", 0.0711, 0.1892, 0.4494], ["Cu", "4e", 0.2401, 0.5036, 0.011], ["Se", "4e", 0.4382, 0.1347, 0.1009], ["Cl", "4e", 0.1668, 0.6742, 0.7636], ["O", "4e", 0.0043, 0.5615, 0.1801], ["O", "4e", 0.2523, 0.2216, 0.1848], ["O", "4e", 0.2772, 0.0579, 0.9265], ["O", "4e", 0.4737, 0.0731, 0.3691]], "relaxed_in": "r²SCAN+U (U = 3 eV on Cu)", "starting_structure": "a measured one from the Crystallography Open Database"}, "values": {"is_altermagnet": false, "largest_spin_moment_within_a_sphere_μB": 0.67, "best_other_order_less_best_altermagnet_meV_per_magnetic_atom": -4.8}, "ground_state": {"method": "r²SCAN+U", "program": "dft", "energy_above_hull_meV_per_atom": 0, "magnetic_order": "antiferromagnetic"}, "notes_on_the_results": {"notes": ["In the calculated order, spins are parallel out to 2.91 Å, and opposed in all of the Cu1–Cu3 pairs at 3.08 Å and in all of the Cu3–Cu3 pairs at 3.17 Å. An element's sites are numbered as they come in the structure. The real crystal's pattern can be another.", "It isn't an altermagnet, since a translation takes one spin's atoms to the other's, which makes the two spins' bands the same at every k-point. Of the orders that were searched, the best altermagnet lies 4.8 meV per Cu higher. That compares the best order of each sort on the structure and k-points of the search's rougher runs, and so leaves out what each gains by relaxing."]}}